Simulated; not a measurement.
{"step": "Al(Me-amd)* → Al* + Me-amd*", "covered_by": "N*, 12 in the cell, or 8.2 a nm²", "abbreviations": {"Me-amd": "N,N'-dimethylacetamidinate, C4H9N2"}, "face": "θ-CuAl₂(001)", "about": "Part of a network of reactions for the thermal atomic layer deposition of CuAl2 on itself. The slab was cut from the crystal at rev-vdW-DF2's lattice (a = 6.044, c = 4.870 Å), and is 7.1 Å thick, with its lowest 55% of atoms held and Al outermost. In rev-vdW-DF2 it had the lowest surface energy of 29 endings of 9 low-index faces that aren't polar, each in its smallest cell, at chemical potentials midway between those of the film's equilibria with its two neighbouring solids. In rev-vdW-DF2's tests of this slab with Cl, CO and an adatom, a finer k-mesh than the energies' moved an energy of adsorption by up to 0.07 eV (5.8%), a wider cell (where the site was the same) by 0.02 eV (1.8%), and more held layers by 0.10 eV (8.0%), where the percentages are of those energies' mean size. The film is taken to be this form of the crystal, though it may grow in another, or be amorphous.", "method": "Plane-wave PAW DFT in our DFT code. rev-vdW-DF2 made the structures and vibrations, from starts that learned potentials proposed, and r²SCAN+rVV10, optB88-vdW and RPBE are single points on those structures. optB88-vdW is close kin to rev-vdW-DF2, so their agreement shows little. RPBE has no dispersion, so it binds large fragments too weakly, to the slab and to each other. A star marks what is adsorbed. Energies are electronic, with no zero-point energy unless they say so. PET-MAD ran with D3 dispersion. The slab is Al64Cu24, with its lowest 48 atoms held, in a cell of 1.46 nm² by 27.5 Å, with a dipole correction. Its k-mesh is 3×3 for structures and 3×3 for energies, which are extrapolated from a Gaussian smearing of 0.2 eV. Each energy had a search for lower electronic states. rev-vdW-DF2's also tested for a magnet, and the other methods have spin only where it found one. In a bond or a structure the slab's atoms are marked (s) and the layer's (l), and z is from the slab's highest atom under the layer alone. Atoms count as bonded within 1.22 times the sum of their covalent radii plus 0.1 Å, and hollows of different stacking aren't told apart. Wavenumbers are with the slab held still, so by the reduced mass the stretch of a bond to one of its atoms is too low, by up to about half where that atom is much the lighter. The layer is held still too, so the stretch of a heavy atom's bond to one of its light atoms can be several times too low. The layer's copies are spectators, and whatever the equation names is added to them. Every structure has that same count, which stay whole on the slab but are arranged anew, and its energy is taken against the layer alone, as its own search arranged it, which needn't be the lowest way. What is added can squeeze the spectators into the rest of a small cell, which can cost more than on a wide face at this coverage. Only a metal atom that is added, bare or in a complex, may bond to spectators, and not if one of its ligands is their like. Any other bond to one counts as another species, and so as another step. Whether such a layer would form, or last at a process's temperature, isn't tested here. Each reactant and product is at its lowest found, in a cell of its own with the whole layer.", "the_layer_alone_in_rev-vdW-DF2": {"copies_by_their_bonds": {"N to 3 Al": 8, "N to 3 Al and 1 Cu": 4}, "it_rebuilds_the_face": "It moves atoms of the slab by up to about 1.5 Å."}, "search": "The learned potential PET-MAD began 32 scans, tried tops in 112 further arrangements of the spectators, and refined the lowest. DFT tried 1 of its lowest paths, and a lower one may exist. Moves between sites, of the spectators too, are taken to be faster than the step.", "known_errors": ["Against 15 barriers of small molecules on Ru, Rh, Ir and NiAl, derived from measurements (three are those of functionals that match molecular beams, one of them RPBE), the mean absolute error was 0.41 eV (46% of the mean size) in rev-vdW-DF2, 0.50 (55%) in r²SCAN+rVV10, 0.35 (39%) in optB88-vdW and 0.16 (18%) in RPBE. On average rev-vdW-DF2 put the 7 from the gas 0.56 eV (77%) too low, the 5 splittings on the surface 0.29 eV (31%) too low and the 3 recombinations 0.28 eV (22%) too high. In rev-vdW-DF2, 29 differences between them of over 0.2 eV (0.87 on average) were 58% off, and 86% had the right sign. So rev-vdW-DF2 missed our pass mark (0.2 eV and 25%, with differences under 50% off and 85% right in sign). RPBE met it. Trends between faces are barely tested. No measured case had a halogen, a precursor or a large ligand, or was on Mo or a silicide.", "In all 26 whole reactions that were checked against tabulated enthalpies (of metal halides, carbonyls and RuO₄), all four methods put the way from the gaseous precursor to the film too far uphill, by a mean 1.6 to 1.9 eV a molecule (47% to 57% of the mean size). Their spread doesn't show this error, and how it's shared among the steps is unknown.", "That check is of clean faces. Among spectators only two values were checked, water's binding among O on Ru and CO's barrier to burning among O on Rh (with 0.44 of a layer, against the measured 0.5), and the mean absolute error was 0.18 eV (20% of the mean size) in rev-vdW-DF2, 0.33 (37%) in r²SCAN+rVV10, 0.18 (21%) in optB88-vdW and 0.27 (30%) in RPBE. These are too few for a pass.", "A lower arrangement may exist. A fragment that is no step's reactant has seldom had such a start.", "Of 161 random states and tops on covered faces, a search twice as long from another seed found one lower by over 0.1 eV for 29 (18%), by 1.12 eV at most, and only a higher one for 25. It found one for 1 of the 2 that had none.", "In 14 random cases with no spin in the narrower cells, VASP's r²SCAN+rVV10 gave the saddles' heights over their two ends within 0.008 eV of this program's on average (1.0% of their mean size), and 0.04 eV at worst."], "outcome": "The top is a saddle that was converged on DFT's forces, with a negative curvature along its mode. DFT relaxations from its two sides gave the structures before and after it. Those could stop at 0.05 eV/Å, so either may be a shelf and no true minimum. It's the highest point of a path of several stages, not all of which DFT followed.", "top_above_the_reactants_eV": {"covered": {"rev-vdW-DF2": 1.15, "r²SCAN+rVV10": 1.16, "optB88-vdW": 0.96, "RPBE": 1.86, "range": "0.90 eV, 70% of their mean size (0.20 eV without RPBE)"}, "clean": {"rev-vdW-DF2": 0.37, "r²SCAN+rVV10": 0.46, "optB88-vdW": 0.41, "RPBE": 0.05}}, "top_above_the_products_eV": {"covered": {"rev-vdW-DF2": 1.43, "r²SCAN+rVV10": 1.58, "optB88-vdW": 1.37, "RPBE": 1.26, "range": "0.32 eV, 23% of their mean size (0.21 eV without RPBE)"}, "clean": {"rev-vdW-DF2": 0.65, "r²SCAN+rVV10": 0.74, "optB88-vdW": 0.65, "RPBE": 0.86}}, "reaction_energy_eV": {"covered": {"rev-vdW-DF2": -0.28, "r²SCAN+rVV10": -0.41, "optB88-vdW": -0.41, "RPBE": 0.59, "range": "1.00 eV, 237% of their mean size (0.13 eV without RPBE)", "signs": "differ, but only by RPBE's"}, "clean": {"rev-vdW-DF2": -0.28, "r²SCAN+rVV10": -0.28, "optB88-vdW": -0.24, "RPBE": -0.81}}, "rise_of_the_top_from_the_clean_face_eV": {"rev-vdW-DF2": 0.6, "r²SCAN+rVV10": 0.33, "optB88-vdW": 0.47, "RPBE": 0.97, "range": "0.64 eV, 108% of their mean size (0.27 eV without RPBE)", "signs": "agree"}, "rates": {"about": "By transition-state theory, at kT/h over the highest in free energy of the top and the two sides, with no tunnelling, diffusion or count of equivalent paths. Where two fragments meet, a constant is per site, and is to be multiplied by both coverages. The adsorbate's atoms vibrate harmonically on a rigid slab, with imaginary modes and those under 50 cm⁻¹ raised to that, which understates the entropy of what is loosely bound. They leave out the layer's own vibrations and the entropy of its arrangements.", "°C": [200, 300, 400], "forward": {"rev-vdW-DF2_zero_point_change_to_the_top_eV": 0.01, "rev-vdW-DF2_prefactor_over_the_top_at_300_°C_per_s": "4.5e+10", "log10_rate_constant_per_s": {"rev-vdW-DF2": [-1.7, 0.4, 1.9], "r²SCAN+rVV10": [-1.8, 0.3, 1.8], "optB88-vdW": [0.3, 2.1, 3.3], "RPBE": [-9.2, -5.8, -3.4], "range": [9.5, 7.9, 6.7], "range_without_RPBE": [2.1, 1.8, 1.5]}}, "backward": {"rev-vdW-DF2_zero_point_change_to_the_top_eV": -0.01, "rev-vdW-DF2_prefactor_over_the_top_at_300_°C_per_s": "2.7e+12", "log10_rate_constant_per_s": {"rev-vdW-DF2": [-2.7, -0.1, 1.8], "r²SCAN+rVV10": [-4.3, -1.4, 0.7], "optB88-vdW": [-2.1, 0.4, 2.2], "RPBE": [-1.0, 1.4, 3.0], "range": [3.3, 2.8, 2.3], "range_without_RPBE": [2.2, 1.8, 1.5]}}}, "in_rev-vdW-DF2": {"apart": {"Al(Me-amd)*": "Al to 3 Al; Al to a spectator's N (×2)", "Al*": "Al to 6 Al and 1 Cu", "Me-amd*": "N to 1 Al (×2)"}, "along_the_path": {"before": {"eV_against_the_top_on_the_structures_mesh": -1.09, "parting_Al1–N12_Å": 1.91, "bonded": "Al to 4 Al and 1 Cu; N to 1 Al; Al to a spectator's N"}, "top": {"eV_against_the_top_on_the_structures_mesh": 0.0, "parting_Al1–N12_Å": 2.89, "bonded": "Al to 5 Al and 1 Cu; N to 1 Al (×2); Al to a spectator's N"}, "after": {"eV_against_the_top_on_the_structures_mesh": -0.04, "parting_Al1–N12_Å": 3.39, "bonded": "Al to 7 Al and 1 Cu; N to 1 Al (×2); Al to a spectator's N"}}, "at_the_top": {"bonds_to_the_slab_Å": {"Al1–Cu(s)": [2.35], "Al1–Al(s)": [2.48, 2.84, 2.89, 2.91, 2.96], "N6–Al(s)": [1.93], "N12–Al(s)": [2.05]}, "own_bonds_Å": {"C2–N6": 1.47, "N6–C7": 1.33, "C7–C8": 1.51, "C7–N12": 1.35, "N12–C13": 1.47}, "bader_charge_e": "not given, as its basins were doubtful", "work_function_eV": {"the_layer_alone": 4.26, "with_it": 3.46}, "wavenumbers_cm-1": "28 60 89 113 119 138 195 203 222 250 253 319 326 371 453 468 526 555 622 820 961 1005 1025 1077 1101 1109 1129 1146 1343 1364 1390 1412 1416 1438 1447 1453 1467 1474 1529 2873 2914 2957 2974 2977 3001 3002 3032 3065", "to_the_nearest_spectators_Å": ["Al1–N(l) 1.82", "H16–N(l) 2.07", "N6–N(l) 2.87"], "structure_Å": "Al1 0.00 0.00 -0.62; C2 -2.54 -2.24 2.95; H3 -2.64 -3.30 3.23; H4 -3.51 -1.91 2.54; H5 -2.36 -1.64 3.86; N6 -1.50 -2.01 1.94; C7 -0.22 -2.16 2.27; C8 0.13 -2.58 3.68; H9 -0.66 -3.22 4.10; H10 0.23 -1.71 4.34; H11 1.07 -3.14 3.70; N12 0.75 -1.96 1.36; C13 2.11 -1.86 1.92; H14 2.58 -2.85 2.07; H15 2.12 -1.32 2.88; H16 2.73 -1.27 1.24; Cu(s) -1.25 -1.46 -1.97; Al(s) -2.31 -1.48 0.27; Al(s) -2.24 1.54 0.20; Al(s) 0.58 2.91 -0.70; Al(s) 0.63 -2.84 -0.48; Al(s) 2.36 -0.15 -1.37; N(l) -0.43 1.60 0.13; N(l) 3.74 -0.14 -0.17; N(l) -3.12 -3.12 -0.16"}}, "notes": ["Al(Me-amd)* is bound differently on the clean face (Al to 4 Al and 1 Cu; N to 1 Al; C to 1 Al; N to 2 Al), so the two faces' values are of unlike states."], "doubts": ["Some of these results are doubtful; see the notes after them."], "notes_on_the_results": {"doubts": ["Al(Me-amd)*, with the layer, moves an atom of the slab by about 1.49 Å, so it doesn't simply lie on the face as that was cut.", "Al*, with the layer, moves an atom of the slab by about 1.96 Å, so it doesn't simply lie on the face as that was cut.", "Al* has an atom of Al sunk below the slab's outer ones. Sites under a face weren't sought, so another face's or fragment's may have been missed.", "Me-amd*, with the layer, moves an atom of the slab by about 1.46 Å, so it doesn't simply lie on the face as that was cut.", "On a rigid slab the saddle has no imaginary mode, so its lowest one is left out of the rates.", "The top, with the layer, moves an atom of the slab by about 1.87 Å, so it doesn't simply lie on the face as that was cut.", "In rev-vdW-DF2 the minimum just after the top is shallow, and lies about 1.39 eV above the products' own states. The way on from there wasn't followed, so the barrier may be too low."]}, "run_times": ["a search for a fragment's layers with the learned potential PET-MAD (112 atoms): 2,345 s on 16 vCPUs (AMD EPYC).", "anneals by molecular dynamics, and relaxations with a learned potential, and not DFT (100 atoms): 89 s on one shared H100.", "relaxations with a learned potential, and not DFT (100 atoms): 1 s on one shared H100.", "rev-vdW-DF2 relaxation of a slab in our DFT code, 5 runs (100 atoms): 64 to 377 s each on 16 vCPUs (AMD EPYC).", "rev-vdW-DF2 single point on a slab in our DFT code, with a search for lower electronic states, 4 runs (100 to 116 atoms): 55 to 348 s each on 16 vCPUs (AMD EPYC).", "a search for a fragment's poses with the learned potential PET-MAD (104 atoms): 1,133 s on 16 vCPUs (AMD EPYC).", "a search for a step's saddles with the learned potential PET-MAD, 2 runs (104 to 116 atoms): 813 to 3,437 s each on 16 vCPUs (AMD EPYC).", "a search for a fragment's poses among spectators with the learned potential PET-MAD (116 atoms): 504 s on 16 vCPUs (AMD EPYC).", "rev-vdW-DF2 search for a saddle and its ends in our DFT code, with the learned potential PET-MAD choosing the steps (116 atoms): 1,402 s on 16 vCPUs (AMD EPYC).", "r²SCAN+rVV10 single point on a slab in our DFT code, with a search for lower electronic states, 2 runs (100 to 116 atoms): 158 to 242 s each on 16 vCPUs (AMD EPYC).", "optB88-vdW single point on a slab in our DFT code, with a search for lower electronic states, 2 runs (100 to 116 atoms): 59 to 166 s each on 16 vCPUs (AMD EPYC, Intel Xeon).", "RPBE single point on a slab in our DFT code, with a search for lower electronic states, 2 runs (100 to 116 atoms): 73 to 137 s each on 16 vCPUs (AMD EPYC, Intel Xeon).", "rev-vdW-DF2 force constants of an adsorbate by finite differences in our DFT code, 3 runs (116 atoms): 777 to 2,314 s each on 16 vCPUs (AMD EPYC, Intel Xeon)."]}